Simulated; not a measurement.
{"formula": "BaCu4P2", "space_group": "Cmmm", "property": "relaxed structure and formation energy", "method": {"name": "r²SCAN", "program": "dft", "known_error": "On compounds other than oxides and halides in our tests, it missed measured formation enthalpies by 0.06 eV per atom and volumes by 1.6% on average. Its competing phases and elements may have used any of our builds. Put on one zero, their energies agreed within 0.13 meV per atom in nine of ten, but about one magnetic run in fifty ended in another state."}, "notes": ["A learned potential took the relaxation's first steps, and DFT finished it. No distortion of lower symmetry was looked for, except any that an order of spins or orbitals brings, so the crystal may be unstable against one.", "The hull is built from a list of measured and predicted phases of these elements, in the same method. Most of those were relaxed by a learned potential and then loosely by DFT, which in a few left the potential's cell as it was.", "In our tests the cohesive energies of 22 transition metals missed by 0.4 eV per atom on average, and a compound carries its elements' errors in proportion.", "The states at the Fermi level are averaged over about 0.1 eV.", "A label such as Cu1 counts that element's sites, in the structure's order.", "The formation energy is relative to bcc Ba, fcc Cu and black P (measured enthalpies usually start from red P or else from white P, which lies higher)."], "values": {"formation_energy_eV_per_atom": -0.491, "energy_above_hull_meV_per_atom": 0, "cohesive_energy_eV_per_atom": 3.97, "band_gap_eV": 0.0, "states_at_fermi_level_per_eV_per_atom": 0.38, "unenhanced_sommerfeld_coefficient_mJ_per_K2_per_mol_of_atoms": 0.9, "density_g_per_cm3": 6.21, "volume_Å3_per_atom": 17.32, "magnetic_order": "none", "dimensions_of_bonding": 3, "is_polar": false, "nearest_neighbours_Å": {"Cu–P": 2.27, "Ba–P": 3.4}, "neighbours": {"Ba": "8 P at 3.40 Å [BaP₈ cube]", "Cu1": "2 P at 2.27 Å (125° apart) and 8 Cu (2 at 2.58, 2 at 2.63 and 4 at 2.83 Å)", "Cu2": "3 P (2 at 2.29 and 1 at 2.66 Å) and 8 Cu (2 at 2.48, 2 at 2.58 and 4 at 2.83 Å)", "P": "5 Cu (2 at 2.27, 2 at 2.29 and 1 at 2.66 Å) and 4 Ba at 3.40 Å"}, "shortest_distances_of_other_pairs_Å": {"Ba–Cu": 3.54, "Ba–Ba": 3.96}, "lowest_mixture_of_other_formulas": [{"formula": "BaCu3P2", "space_group": "C2/m", "share_of_atoms": 0.571, "formation_energy_eV_per_atom": -0.556, "structure_is_from": "Alexandria"}, {"formula": "BaCu6P2", "space_group": "P4/mmm", "share_of_atoms": 0.429, "formation_energy_eV_per_atom": -0.379, "structure_is_by_analogy": true}], "energy_above_that_mixture_meV_per_atom": -11}, "structure": {"cell": {"a": 3.958, "b": 15.211, "c": 4.027}, "sites": [["Ba", "2a", 0, 0, 0], ["Cu", "4i", 0, 0.307, 0], ["Cu", "4j", 0, 0.2007, 0.5], ["P", "4j", 0, 0.3756, 0.5]], "relaxed_in": "r²SCAN", "before_relaxation": {"source": "a calculated one from the Open Quantum Materials Database", "space_group": "Cmmm", "cell": {"a": 4.025, "b": 14.791, "c": 4.061}, "sites": [["Ba", "2a", 0, 0, 0], ["Cu", "4i", 0, 0.3081, 0], ["Cu", "4j", 0, 0.198, 0.5], ["P", "4j", 0, 0.3789, 0.5]]}}, "notes_on_the_results": {"notes": ["Through its 8 P, Ba shares faces with 4 Ba, edges with 4 Ba and 8 Cu, and corners with 24 Cu. Through its 2 P, Cu1 shares edges with 2 Ba, and corners with 4 Ba and 8 Cu (Cu–P–Cu 63 to 125°). Through its 3 P, Cu2 shares edges with 2 Ba and 2 Cu, and corners with 8 Ba and 8 Cu (Cu–P–Cu 63 to 119°).", "Learned potentials relaxed some other structures of this formula and put them higher, and DFT didn't calculate them. The nearest is in space group P4_2/mnm, and is estimated to lie about 180 meV per atom higher.", "The relaxed crystal is itself among the listed phases, one from OQMD.", "No lower state came from starting with parallel spins."]}, "run_times": {"relaxation_and_ground_state": ["The learned potential PET-MAD, first guess at the structure, which DFT may not use (7 atoms): 13 s on 4 vCPUs (AMD EPYC).", "r²SCAN single point, 5 runs (7 atoms): from 7 s (280 k-points, light settings) to 15 s (800 k-points) on 4 vCPUs, summing to 55 s.", "r²SCAN relaxation (7 atoms, 320 k-points, 5 steps): 10 s on 16 vCPUs (AMD EPYC).", "r²SCAN single point with band energies (7 atoms, 384 k-points, bands at 302 k-points): 7 s on 16 vCPUs (AMD EPYC).", "Together these used 9.1 vCPU-minutes."]}}